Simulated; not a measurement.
{"formula": "HfTiAuIn", "space_group": "P4mm", "property": "optical response and colour of a metal", "method": {"name": "r²SCAN", "program": "dft", "known_error": "In our tests on 21 metals, its reflectance near 633 nm missed the measured one by 4 percentage points in the median, but by 19 to 28 in copper, TiN and AuAl₂, and in an earlier test by 38 in VN."}, "notes": ["The spectrum is that of independent particles, without local fields or spin–orbit coupling. The free electrons' damping isn't calculated, but taken as 0.1 eV. The transitions between bands are smeared by 0.1 eV, and their lifetimes, which would smooth peaks and dips, are left out.", "A reflectance is a flat surface's at normal incidence, and the colour is that of its mirror reflection in daylight. They and ε are means over polarisations. The film is free-standing and has that mean ε, and the sunlight is AM1.5G. The sphere is far smaller than the wavelength, and a value for a range is a mean over photon energy.", "r²SCAN puts the filled d bands of Au too high, so any transitions from them begin too low, in a true metal by some tenths of an eV. These are the figures of the magnetic order that is given, and can change much with that order. The plasma energy and colour can be far off if the moments are false.", "The lowest plasmon is taken as the first energy at which ε₁ rises through zero with an ε₂ under 2, or under 5 if that zero is sharp. The strongest peak of energy loss can lie far higher. Over 8 eV ε₁ often grazes zero, so the plasmon can be many eV wide, and another zero could have counted. Its energy hasn't been tested against measurement.", "The remaining notes are on the crystal's structure and ground state.", "r²SCAN can give a metal moments that are too large, or that the real one lacks, and can choose the wrong order."], "caution": "The crystal's structure or ground state is in some doubt; see the notes after the results.", "values": {"unscreened_plasma_energy_of_free_electrons_eV": 4.34, "least_unscreened_plasma_energy_over_polarisations_eV": 3.28, "polarisation_of_plasmon_and_onset": "across c", "lowest_plasmon_eV": 13.17, "interband_onset_eV": null, "reflectance_percent": {"450 nm": 44, "550 nm": 48, "633 nm": 50, "650 nm": 51}, "permittivity_at_633_nm": {"ε1": -0.28, "ε2": 16}, "interband_ε2": {"0.5 eV": 66, "0.75 eV": 39, "1 eV": 36, "1.25 eV": 26, "1.5 eV": 18, "2 eV": 15, "3 eV": 11, "5 eV": 11}, "plasmonic_quality_−ε1/ε2_at_633_nm": 0.02, "colour_CIELAB": {"L*": 75, "a*": -1, "b*": 4, "C*": 4}, "sunlight_absorbed_by_an_opaque_piece_percent": 44, "daylight_through_a_10_nm_film_percent": 29, "width_of_hyperbolic_range_eV": 0.0, "absorption_of_a_small_sphere_in_water_um2_per_um3": {"400 to 700 nm": 18, "700 to 1350 nm": 6.3}, "mean_interband_ε2_from_800_to_2500_nm": 35}, "structure": {"cell": {"a": 3.037, "c": 8.303}, "sites": [["Hf", "1a", 0, 0, 0], ["Ti", "1a", 0, 0, 0.4687], ["Au", "1b", 0.5, 0.5, 0.2442], ["In", "1b", 0.5, 0.5, 0.7258]], "relaxed_in": "r²SCAN", "starting_structure": "a calculated one from the Alexandria database"}, "ground_state": {"method": "r²SCAN", "program": "dft", "energy_above_hull_meV_per_atom": 84, "magnetic_order": "ferromagnetic", "kind_of_order_is_decided_in_this_method": false}, "notes_on_the_results": {"notes": ["The free electrons' plasma energy is 4.34 eV (4.8 across c and 3.3 along c). The plasmon is given for light polarised across c, where the crystal conducts best. That polarisation's ε₁ first rises through zero at 2.04 eV, but with an ε₂ of 16 that is too damped to count as a plasmon. The lowest zero that is sharp, or has little loss, is the plasmon at 13.17 eV.", "For light polarised across c, the ε₂ of the transitions between bands is already over 1 at 0.3 eV, the lowest energy that is looked at, so no onset is given. A clear window, in which it stays under 1 just above the plasmon, is looked for only where the plasmon lies under 5 eV.", "At 633 nm, by axis, ε is −0.70 + 16i across c and 0.57 + 15i along c. Depending on the polarisation, it reflects 51% across c and 48% along c, a contrast of 3 points.", "The absorption of a small sphere of it in water has no strong, clear peak between 0.5 and 5 eV, but rises to 40 μm² per μm³ by 5 eV. The sphere's plasmon needs ε₁ near −3.5 and a small ε₂.", "From 5.18 eV to 6.26 eV, ε₁ is negative for one polarisation and positive for another, and that is the widest of several such stretches. But to count as hyperbolic it has to be larger in size than ε₂ in both, and no such range is 0.05 eV wide. Within that stretch it comes nearest at 5.72 eV, where ε is −5.0 + 10i across c and 3.6 + 8.5i along c.", "The remaining notes are on the crystal's structure and ground state.", "The magnetic order is undecided, since the lowest states are too close to rank with confidence."]}, "run_times": {"this_property": ["r²SCAN single point with independent-particle optics (4 atoms, 3,072 k-points, 1,536-point k-mesh for the optics, 70 bands, k·p interpolation between the k-points, spin-polarised): 3.9 min on 4 vCPUs (Intel Xeon)."]}}